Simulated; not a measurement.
{"formula": "Ba2IrAuZn6", "space_group": "Fm-3m", "property": "electric field gradients and quadrupole couplings", "method": {"name": "r²SCAN", "program": "dft", "known_error": "In our tests on 74 crystals, 83 quadrupole couplings of various elements lay typically 10% from the measured ones, and within 25% four times in five, though small ones can be far off."}, "notes": ["The gradients are for atoms at rest. Vzz is the tensor's principal value of largest size. A coupling is the size of eQVzz/h, for the isotope's tabulated quadrupole moment Q (Stone, IAEA, INDC(NDS)-0833, 2021).", "Spin–orbit coupling is left out, which can move the gradients at and beside Ir and Au. In our tests it moved some heavy elements' by next to nothing, and Bi's in Bi₂Se₃ by over half."], "structure": {"cell": {"a": 9.814}, "sites": [["Ba", "8c", 0.25, 0.25, 0.25], ["Ir", "4a", 0, 0, 0], ["Au", "4b", 0.5, 0.5, 0.5], ["Zn", "24e", 0.2459, 0, 0]], "relaxed_in": "r²SCAN", "starting_structure": "a calculated one from the Alexandria database"}, "values": {"sites": {"Ba": {"Vzz_1e21_V_per_m2": 0.0}, "Ir": {"Vzz_1e21_V_per_m2": 0.0}, "Au": {"Vzz_1e21_V_per_m2": 0.0}, "Zn": {"Vzz_1e21_V_per_m2": -14.3, "asymmetry": 0.0, "Vzz_axis": "along ⟨100⟩ (along its bonds to Au and Ir)", "isotope": "67Zn", "quadrupole_coupling_size_MHz": 42.2, "highest_NQR_line_MHz": 12.7}}}, "ground_state": {"method": "r²SCAN", "program": "dft", "energy_above_hull_meV_per_atom": 57, "magnetic_order": "none"}, "notes_on_the_results": {"notes": ["Among the atoms of Zn, Vzz lies along 3 different directions."]}, "run_times": {"this_property": ["r²SCAN single point with electric field gradients (10 atoms, 12×12×12 k-mesh): 9 s on 16 vCPUs (AMD EPYC).", "r²SCAN single point with electric field gradients (10 atoms, 9×9×9 k-mesh): 16 s on 4 vCPUs (Intel Xeon).", "Together these used 3.5 vCPU-minutes."]}}